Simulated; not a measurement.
{"formula": "LiPbPuCl6", "space_group": "P-31c", "property": "magnetic ground state among collinear orders", "method": {"name": "r²SCAN+U (U = 1 eV on Pu)", "program": "dft", "known_error": "Our tests don't give its error for the magnetic order of a compound of Np or Pu, and it can choose the wrong order, or give one to a crystal that really has none."}, "notes": ["The moments are spins alone, and a site's is that within a sphere whose radius is about 0.4 of its atom's shortest bond.", "The values with spin–orbit coupling rest on a further run, with no atom moved and the spins started along c. All the others leave it out. A small change in an actinide's spin doesn't show that the coupling matters little.", "The moments on plutonium are the spins alone, without the orbital moment, which opposes the spin and is usually as large or larger. The real moments on plutonium, and their order, may be quite different, or they may vanish. With five 5f electrons plutonium's real moment is about 1 μB at most, and with six it is zero, so a larger spin here doesn't mean a larger real moment.", "Without spin–orbit coupling, the gap in r²SCAN+U of a compound of Pb, Bi or Po can be far wider than the real one, as it is in PbTe and Bi₂Te₃.", "With spin–orbit coupling a gap in r²SCAN+U is usually too narrow, so it needn't be nearer the real one than the gap without."], "caution": "Some of these results are doubtful; see the notes after them.", "structure": {"cell": {"a": 6.82, "c": 12.508}, "sites": [["Li", "2c", "1/3", "2/3", 0.25], ["Pb", "2b", 0, 0, 0], ["Pu", "2d", "2/3", "1/3", 0.25], ["Cl", "12i", 0.0161, 0.3599, 0.1315]], "relaxed_in": "r²SCAN+U (U = 1 eV on Pu)", "starting_structure": "a calculated one from the Alexandria database"}, "values": {"magnetic_order": "ferromagnetic", "kind_of_order_is_decided_in_this_method": false, "net_moment_μB_per_formula_unit": 5.0, "magnetisation_T": 0.23, "site_moments_μB": {"Pu": 4.72}, "with_spin_orbit": {"sizes_of_spin_moments_μB": {"Pu": 4.56}, "net_spin_moment_μB_per_formula_unit": 4.85}, "without_it_on_the_same_k_points": {"sizes_of_spin_moments_μB": {"Pu": 4.72}, "net_spin_moment_μB_per_formula_unit": 5.0}, "list_of_orders": [{"order": "parallel spins", "energy_meV_per_magnetic_atom": 0}, {"order": "spins opposed in half of the Pu–Pu pairs at 6.80 Å and half at 7.39 Å", "energy_meV_per_magnetic_atom": 0.1}, {"order": "spins opposed in half of the Pu–Pu pairs at 6.80 Å and 2/3 at 7.39 Å", "energy_meV_per_magnetic_atom": 0.1}, {"order": "spins opposed in all of the Pu–Pu pairs at 6.80 Å and 2/3 at 7.39 Å", "energy_meV_per_magnetic_atom": 0.1}]}, "ground_state": {"method": "r²SCAN+U", "program": "dft", "energy_above_hull_meV_per_atom": 35}, "notes_on_the_results": {"notes": ["By their coarse meshes of k-points, the list's energies can be several meV off.", "The lowest orders that were compared lie within 1 meV per magnetic atom of each other, so in this method the crystal would order only below about 10 K, if at all, unless other pairs of spins couple more strongly.", "The magnetic order is undecided, since the lowest states are too close to rank with confidence. One of them has opposed spins and no net moment, and the values are for another.", "This is the lowest state found from ten collinear starts. The list's distances and energies, per Pu, are from rougher runs with fewer k-points, on the structure relaxed from parallel spins. The list leaves out further states, from +0.1 up.", "An order of the f orbitals strains the crystal by up to 0.5% and shifts atoms by up to 0.01 Å, which is averaged out in the structure that is given. Before that averaging, Pu has 6 Cl (4 at 2.73 and 2 at 2.75 Å).", "The electrons with a U may settle in several states, and this is the lowest that a search found in this cell. The orbitals with a U have less symmetry than the starting structure, and the atoms were free to follow. A run that starts from free atoms' orbitals, with high parallel spins, ends instead in a metal. That lies 56 meV per atom above the lowest state that a search of the orbitals finds, with both on a starting guess that a learned potential had relaxed and DFT hadn't."]}}